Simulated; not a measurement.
{"formula": "Ta2WMo8", "space_group": "C2/m", "property": "plasma frequency and Fermi velocity", "method": {"name": "r²SCAN", "program": "The DFT code and BoltzTraP2 26.3.1", "known_error": "In our tests on 28 metals, its plasma frequencies missed the measured ones by 13% in the median and were mostly too high, most of all in the magnets Fe and FeSn, at 1.7 and 2.6 times the measured."}, "notes": ["BoltzTraP2 interpolated the bands from 7352 irreducible k-points. The sums over the Fermi surface are at 300 K, without spin–orbit coupling. The plasma frequency is Drude's, unscreened. All electrons are taken to have one mean free path λ, which isn't calculated. Correlations that make electrons heavier are left out."], "values": {"plasma_frequency_eV": 6.52, "rms_fermi_velocity_1e5_m_per_s": 7.65, "resistivity_times_mean_free_path_1e-16_ohm_m2": 9.53, "lowest_plasma_frequency_eV": 6.17, "highest_plasma_frequency_eV": 6.77, "resistivity_times_mean_free_path_along_best_axis_1e-16_ohm_m2": 9.1, "resistivity_times_mean_free_path_along_worst_axis_1e-16_ohm_m2": 10.4}, "structure": {"cell": {"a": 16.206, "b": 3.173, "c": 7.115, "beta": 105.45}, "sites": [["Ta", "4i", 0.2744, 0, 0.3595], ["W", "2a", 0, 0, 0], ["Mo", "4i", 0.0889, 0, 0.4512], ["Mo", "4i", 0.18, 0, 0.9119], ["Mo", "4i", 0.3652, 0, 0.8218], ["Mo", "4i", 0.4555, 0, 0.2735]], "relaxed_in": "r²SCAN", "starting_structure": "a calculated one from the Alexandria database"}, "ground_state": {"method": "r²SCAN", "program": "dft", "energy_above_hull_meV_per_atom": 24, "magnetic_order": "none"}, "notes_on_the_results": {"notes": ["The plasma frequency is 6.77 eV along b, 6.59 at 25° from c and 6.17 at 15° from [101], with a root mean square of 6.52. On their own k-mesh, these sums have 0.44 states per eV and atom at the Fermi level.", "The resistivity times λ is 9.10 × 10⁻¹⁶ Ω m² along b, 9.20 at 24° from c and 10.4 at 14° from [101], with a harmonic mean of 9.53."]}, "run_times": {"this_property": ["r²SCAN single point with band energies, 17 runs (11 atoms, 288 k-points): from 12 s (bands at 128 k-points) to 37 s (bands at 911 k-points) on 16 vCPUs (AMD EPYC), summing to 7.4 min.", "BoltzTraP2, band interpolation and Boltzmann transport, 4 runs (11 atoms, 10 bands): from 10 s (128 irreducible k-points) to 46 s (2,732 irreducible k-points) on 4 vCPUs (Intel Xeon), summing to 82 s.", "BoltzTraP2, band interpolation and Boltzmann transport (11 atoms, 10 bands, 7,352 irreducible k-points): 2.3 min on 32 vCPUs (Intel Xeon).", "Together these used 3.3 vCPU-hours."]}}